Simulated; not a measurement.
{"formula": "SrGa4Sn2", "space_group": "C2/c", "property": "optical response and colour of a metal", "method": {"name": "r²SCAN", "program": "dft", "known_error": "In our tests on 21 metals, its reflectance near 633 nm missed the measured one by 4 percentage points in the median, but by 19 to 28 in copper, TiN and AuAl₂, and in an earlier test by 38 in VN."}, "notes": ["The spectrum is that of independent particles, without local fields or spin–orbit coupling. The free electrons' damping isn't calculated, but taken as 0.1 eV. The transitions between bands are smeared by 0.1 eV, and their lifetimes, which would smooth peaks and dips, are left out.", "A reflectance is a flat surface's at normal incidence, and the colour is that of its mirror reflection in daylight. They and ε are means over polarisations. The film is free-standing and has that mean ε, and the sunlight is AM1.5G. The sphere is far smaller than the wavelength, and a value for a range is a mean over photon energy. The dip is the lowest clear local minimum from 390 to 750 nm, and its place is only rough.", "The lowest plasmon is taken as the first energy at which ε₁ rises through zero with an ε₂ under 2, or under 5 if that zero is sharp. The strongest peak of energy loss can lie far higher. Over 8 eV ε₁ often grazes zero, so the plasmon can be many eV wide, and another zero could have counted. Its energy hasn't been tested against measurement.", "The remaining notes are on the crystal's structure and ground state.", "r²SCAN puts grey tin, the reference for Sn, about 0.1 eV per atom too far below white tin, the metal (against the real difference in Mehl et al., arXiv:2010.07168). So a metal's formation energy can be about 0.1 eV too high for each Sn atom, as our fit to measured intermetallics also finds, with a wide scatter. That changes its energy above the hull only where elemental Sn is a competing phase."], "caution": "The crystal's structure or ground state is in some doubt; see the notes after the results.", "structure": {"cell": {"a": 16.099, "b": 6.346, "c": 6.388, "beta": 90.3}, "sites": [["Sr", "4e", 0, 0.2468, 0.25], ["Ga", "8f", 0.082, 0.2643, 0.7553], ["Ga", "8f", 0.1662, 0.4254, 0.0783], ["Sn", "8f", 0.1775, 0.0776, 0.4132]], "relaxed_in": "r²SCAN", "starting_structure": "a calculated one from the Alexandria database"}, "values": {"unscreened_plasma_energy_of_free_electrons_eV": 4.35, "least_unscreened_plasma_energy_over_polarisations_eV": 2.49, "polarisation_of_plasmon_and_onset": "in the direction in which the crystal conducts best", "lowest_plasmon_eV": 13.01, "interband_onset_eV": null, "reflectance_percent": {"450 nm": 67, "550 nm": 68, "633 nm": 69, "650 nm": 69}, "permittivity_at_633_nm": {"ε1": -11, "ε2": 35}, "dip_in_reflectance": {"wavelength_nm": 490, "reflectance_percent": 66}, "interband_ε2": {"0.5 eV": 79, "0.75 eV": 80, "1 eV": 50, "1.25 eV": 40, "1.5 eV": 41, "2 eV": 33, "3 eV": 18, "5 eV": 4.3}, "plasmonic_quality_−ε1/ε2_at_633_nm": 0.31, "colour_CIELAB": {"L*": 86, "a*": 1, "b*": 1, "C*": 1}, "sunlight_absorbed_by_an_opaque_piece_percent": 31, "daylight_through_a_10_nm_film_percent": 14, "width_of_hyperbolic_range_eV": 0.0, "absorption_of_a_small_sphere_in_water_um2_per_um3": {"400 to 700 nm": 9.5, "700 to 1350 nm": 2.7}, "mean_interband_ε2_from_800_to_2500_nm": 57}, "ground_state": {"method": "r²SCAN", "program": "dft", "energy_above_hull_meV_per_atom": 120, "magnetic_order": "none"}, "notes_on_the_results": {"notes": ["The free electrons' plasma energy is 4.35 eV (5.1 along c, 4.9 along b and 2.5 along a). The plasmon is given for light polarised in the direction in which the crystal conducts best. With the transitions between bands, the lowest plasmon lies at 13.01 eV, where that polarisation's ε₁ rises through zero and ε₂, with the free electrons' part, is 0.21.", "For light polarised in the direction in which the crystal conducts best, the ε₂ of the transitions between bands is already over 1 at 0.3 eV, the lowest energy that is looked at, so no onset is given. A clear window, in which it stays under 1 just above the plasmon, is looked for only where the plasmon lies under 5 eV.", "At 633 nm, by axis, ε is −16 + 29i along c, −16 + 30i along b and 0.23 + 44i along a. Depending on the polarisation, the reflectance runs from 66 to 71%, a contrast of 5 points.", "The absorption of a small sphere of it in water has no strong, clear peak between 0.5 and 5 eV, but rises to 76 μm² per μm³ by 5 eV. The sphere's plasmon needs ε₁ near −3.5 and a small ε₂.", "From 0.32 eV to 1.96 eV, ε₁ is negative for one polarisation and positive for another. But to count as hyperbolic it has to be larger in size than ε₂ in both, and no such range is 0.05 eV wide. Within that stretch it comes nearest at 1.04 eV, where ε is −34 + 59i along c and 25 + 26i along a.", "The remaining notes are on the crystal's structure and ground state.", "Started from a learned potential's guess instead, DFT relaxes the crystal into another form, with space group C2/c and 24.22 Å³ per atom, which is 18 meV per atom lower, and which the energy above the hull doesn't count."]}, "run_times": {"this_property": ["r²SCAN single point with independent-particle optics (14 atoms, 192 k-points, 194 bands, k·p interpolation between the k-points): 80 s on 16 vCPUs (Intel Xeon)."]}}